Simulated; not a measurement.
{"formula": "NiIrCuGa", "space_group": "F-43m", "property": "surface energy and work function", "of": {"face": "(1 0 0)", "terminations": ["CuGa, with NiIr at 1.46 Å beneath it as cut", "NiIr, with CuGa at 1.46 Å beneath it as cut"]}, "method": {"name": "r²SCAN on a slab", "program": "dft", "known_error": "In our r²SCAN tests, work functions were 0.2 eV too low on average and up to 0.7 (37 faces of 16 crystals), and five elements' mean surface energies within 21% of measurement; compounds' are untested."}, "notes": ["The slab has no spin, so any moment that Ni would take up at the face is left out.", "The surface stress is rough: in our test on one face of a metal, it went from 0.8 to 1.9 N/m with the mesh and the thickness.", "The cut breaks 11.7 Cu–Ga (2.92 Å), 11.7 Ir–Cu (2.53 Å), 11.7 Ir–Ga (2.53 Å), 11.7 Ni–Cu (2.53 Å), 11.7 Ni–Ga (2.53 Å) and 11.7 Ni–Ir (2.92 Å) bonds per nm², for the two new faces together.", "The slab's two sides differ, so its energy and stress are their means, and any pair of numbers is in the order of the terminations.", "The slab is bare and stoichiometric. A learned potential (PET-OMat) chose its cut and starting positions, from which r²SCAN relaxed it, with its middle held. A reconstruction may have been missed, and no other thickness was tried.", "The values leave out spin–orbit coupling."], "structure": {"cell": {"a": 5.843}, "sites": [["Ni", "4a", 0, 0, 0], ["Ir", "4b", 0.5, 0.5, 0.5], ["Cu", "4c", 0.25, 0.25, 0.25], ["Ga", "4d", 0.75, 0.75, 0.75]], "relaxed_in": "r²SCAN", "starting_structure": "a calculated one from the Alexandria database", "slab": {"atoms": 20, "thickness_A": 14.6, "surface_cell": {"a": 4.13, "b": 4.13, "gamma": 90.0}}}, "values": {"mean_surface_energy_J_per_m2": 2.4, "work_function_eV": [3.68, 4.8], "mean_tensile_surface_stress_averaged_over_directions_N_per_m": 1.8, "outer_atoms_move_out_from_slab_middle_A": [{"Cu": 0.01, "Ga": -0.14}, {"Ni": -0.15, "Ir": -0.12}]}, "ground_state": {"method": "r²SCAN", "program": "dft", "energy_above_hull_meV_per_atom": 26, "magnetic_order": "none"}, "notes_on_the_results": {"notes": ["Another cut of this face gives 2.36 J/m²."]}, "run_times": {"this_property": ["The learned potential PET-OMat, first guess at the structure, which DFT may not use (4 atoms): 7 s on 4 vCPUs (AMD EPYC).", "The learned potential PET-OMat, screening and relaxations of candidate slabs, 3 runs (at most 112 atoms): from 25 s (1 face) to 1.9 min (7 faces) on 16 vCPUs, summing to 3.2 min.", "r²SCAN relaxation in a fixed cell, 5 runs (cell with vacuum): from 31 s (28 atoms, 63 k-points, 4 steps) to 1.9 min (40 atoms, 54 k-points, 5 steps) on 16 vCPUs, summing to 4.6 min.", "r²SCAN single point, 6 runs: from 19 s (20 atoms, 196 k-points, cell with vacuum) to 3.1 min (40 atoms, 100 k-points, cell with vacuum) on 16 vCPUs, summing to 7.8 min.", "r²SCAN single point, 4 runs: from 55 s (4 atoms, 3,920 k-points) to 3.1 min (4 atoms, 4,480 k-points) on 4 vCPUs, summing to 7.6 min.", "Together these used 4.7 vCPU-hours.", "These runs were for 5 cuts of its faces together."]}}